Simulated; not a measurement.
{"material": "NbN on AlGaN₂(0001)", "family": "contacts to nitride semiconductors", "design": {"semiconductor": "AlGaN2", "face": "(0001)", "contact": "NbN"}, "name": "NbN on AlGaN₂(0001)", "semiconductor": "AlGaN2", "semiconductor_face": "(0001)", "contact": "NbN", "contact_structure": "rock salt", "contact_space_group": "Fm-3m", "spin": "none, so any magnetic order is left out", "terminating_element": null, "segregated_element": null, "method": "Periodic cells of alternating semiconductor and contact, each with two interfaces and its own orientation of the contact, which takes the strain. The learned potential PET-MAD chose each cell's endings and arrangement. Our DFT code then relaxed all but the semiconductor's middle in r²SCAN (PAW, 480 eV). A barrier joins r²SCAN's Fermi level to the bulk's HSE06 band edges through the electrostatic potential in that middle, with spin–orbit coupling in the valence edge. It is the named face's, and the interface energy is the mean of that face's and the opposite one's. The interface energy is against the bulk semiconductor and a bulk supercell of the strained contact that is free to distort, at the chemical potentials given, which are in the middle of any range that is left free, and against the pure element for any added atoms. That supercell has the area in which the cell was searched, and is at least 8 Å thick. The interface energy with no reservoir has each cell at the potentials that favour it least, of those that the two crystals allow with the difference between the two mixed elements held as given. A relaxation has settled once its forces are under 0.12 eV/Å and the next step promises under 0.03 eV, or once they are under 0.35 eV/Å and two steps have gained under 0.03 eV.", "check_against_measurements": {"summary": "This method failed its comparison with measurements on such contacts. Against published electron barriers of 13 contacts on GaN and AlN, it was 1.16 eV off (root mean square), though studies of n-type and p-type layers differ by more than that among themselves. Within one study, the difference between two contacts was 1.00 eV off, which is worse than the 0.42 eV of predicting none. AlGaN₂, BN, most compounds and interface energies are unchecked. That comparison came before the search was made to favour stoichiometric faces, and a rerun of most of its cases was still worse than predicting none. The calculated gaps of GaN and AlN are 3.15 and 5.61 eV, against a measured 3.43 (Liu et al., MRS Proceedings) and 6.02 (Physical Review B 82, 075208, 2010). So these values are this method's, and aren't known to be a real contact's.", "properties": {}}, "notes": ["across this face the ordered alloy is a stack of pure planes, and each face is tried with only three of its four endings, so which parent compound's layer the contact meets, and a surplus of up to a plane, needn't be a preference", "on this polar face the barrier is rough, as the potential's slope in the semiconductor's middle is followed in a straight line to the face", "every interface is clean and at 0 K; the search lets the outer 3 to 4 Å of each crystal mix, which for a reactive metal can take up most or all of the contact, as that may be only 11 Å thick", "the search is short and can miss the lowest arrangement, and the barriers have no image lowering or band bending", "the k-mesh is shifted to leave out the zone's centre, so states at a band's very edge aren't sampled; a negative barrier means that the Fermi level lies in the band, and its size is rough", "VASP supplied the band edges' small steps from the k-mesh to the true extrema, and the spin–orbit shift", "the two mixed elements' chemical potentials differ as the energies of formation of AlN and GaN do, or as nearly as the contact allows", "AlGaN₂ is an ordered crystal, which stands for the alloy with equal parts", "the search could add or remove outer atoms, so the element that meets the contact needn't be the one that usually ends this face"], "electron_barrier_eV": 1.8, "hole_barrier_eV": 2.38, "hse06_band_gap_eV": 4.18, "interface_energy_J_per_m2": 0.35, "interface_energy_with_no_reservoir_J_per_m2": 0.76, "values_are": "means over the cells", "cells_without_a_result": 0, "barrier_standard_error_eV": 0.19, "barrier_standard_error_is": "from the 0.27 eV by which such a contact's cells usually scatter", "chemical_potentials_against_the_elements_eV": {"Al": -2.6, "Ga": -0.65, "N": -0.65, "Nb": -1.57}, "cells": [{"contact_face": "(111)", "contact_strains_percent": [0.9, 0.9], "area_angstrom2": 25.7, "formula": "Al12Ga12N42Nb16", "electron_barrier_eV": 1.73, "hole_barrier_eV": 2.45, "interface_energy_J_per_m2": 0.29, "rough_electron_barrier_at_the_opposite_face_eV": 2.73, "k_mesh": [6, 6, 1], "largest_force_eV_per_angstrom": 0.212, "relaxation_settled": true, "thickest_mixed_layer_angstrom": 0.0, "contact_atoms": 31, "contact_atoms_over_3.6_angstrom_from_the_semiconductors": 20, "structure_from_the_learned_potential": {"lattice_angstrom": [[0.0, 5.448, 0.0], [-4.718, -2.724, 0.0], [0.046, -0.038, 35.31]], "species": ["Nb", "Nb", "Nb", "N", "N", "N", "Nb", "N", "N", "N", "Ga", "Ga", "Ga", "N", "N", "N", "Al", "Al", "Al", "N", "N", "N", "Ga", "Ga", "Ga", "N", "N", "N", "Al", "Al", "Al", "N", "N", "N", "Ga", "Ga", "Ga", "N", "N", "N", "Al", "Al", "Al", "N", "N", "N", "Ga", "Ga", "Ga", "N", "N", "N", "Al", "Al", "Al", "N", "N", "N", "Nb", "Nb", "Nb", "N", "N", "N", "Nb", "Nb", "Nb", "N", "N", "N", "Nb", "Nb", "Nb", "N", "N", "N", "Nb", "Nb", "Nb", "N", "N", "N"], "cartesian_positions_angstrom": [[-1.442, 2.628, -14.224], [-3.203, 0.156, -14.279], [-0.164, -0.103, -14.142], [-1.677, -0.944, -13.137], [-3.154, 1.906, -13.132], [-4.656, -0.953, -13.11], [-3.18, -1.834, -11.932], [-4.62, -2.667, -10.537], [-3.146, -0.113, -10.525], [-1.67, 2.778, -10.526], [-1.484, -0.858, -9.852], [-3.141, 1.703, -9.845], [-0.094, 1.875, -9.843], [-3.146, 1.796, -7.89], [-0.017, 1.823, -7.888], [-1.555, -0.898, -7.892], [-1.581, 2.729, -7.318], [-4.711, -2.721, -7.316], [-3.145, -0.011, -7.319], [-3.147, -0.004, -5.429], [0.002, 0.002, -5.427], [-1.577, 2.726, -5.429], [-4.72, -0.907, -4.759], [-1.572, 4.541, -4.759], [-3.146, 1.814, -4.759], [-4.718, -0.908, -2.798], [-1.573, 4.54, -2.798], [-3.145, 1.816, -2.798], [-3.145, 0.0, -2.226], [0.0, 0.0, -2.226], [-1.573, 2.724, -2.226], [-3.145, 0.0, -0.334], [0.0, 0.0, -0.334], [-1.573, 2.724, -0.334], [-4.718, -0.908, 0.334], [-1.573, 4.54, 0.334], [-3.145, 1.816, 0.334], [-4.718, -0.908, 2.3], [-1.573, 4.54, 2.3], [-3.145, 1.816, 2.3], [-3.145, 0.0, 2.872], [0.0, 0.0, 2.872], [-1.573, 2.724, 2.872], [-3.148, 0.001, 4.773], [-0.001, 0.0, 4.773], [-1.573, 2.726, 4.773], [-4.72, -0.908, 5.424], [-1.574, 4.542, 5.42], [-3.146, 1.818, 5.42], [-1.574, -0.909, 7.393], [-3.147, 1.817, 7.394], [-4.718, -0.908, 7.402], [-1.581, 2.728, 7.95], [-0.001, 5.44, 7.948], [-3.139, 0.006, 7.949], [-1.573, 2.726, 9.851], [-3.146, -0.003, 9.851], [-0.004, 5.447, 9.85], [0.0, 1.815, 10.754], [-1.576, -0.908, 11.001], [-3.145, 1.818, 11.034], [-0.06, 3.52, 12.19], [-1.455, 0.917, 12.194], [-3.215, -1.717, 12.189], [-3.128, 0.126, 13.373], [-4.615, 2.638, 13.366], [-1.706, 2.677, 13.381], [-0.006, 1.803, 14.714], [-1.568, 4.552, 14.567], [-3.156, 1.788, 14.846], [-3.0, -1.776, 15.986], [-0.159, 3.704, 16.022], [-1.565, 0.748, 16.038], [-1.566, 2.577, 17.294], [-3.285, 0.006, 17.148], [0.128, 5.506, 17.296], [0.132, 1.856, 18.64], [-1.634, -0.902, 18.358], [-3.114, 1.666, 18.56], [-3.083, 3.55, 19.755], [-0.1, 3.697, 19.731], [-1.485, 0.829, 19.739]]}, "structure_relaxed_in_r2scan": {"lattice_angstrom": [[0.0, 5.448, 0.0], [-4.718, -2.724, 0.0], [0.106, -0.183, 35.33]], "species": ["Nb", "Nb", "Nb", "N", "N", "N", "Nb", "N", "N", "N", "Ga", "Ga", "Ga", "N", "N", "N", "Al", "Al", "Al", "N", "N", "N", "Ga", "Ga", "Ga", "N", "N", "N", "Al", "Al", "Al", "N", "N", "N", "Ga", "Ga", "Ga", "N", "N", "N", "Al", "Al", "Al", "N", "N", "N", "Ga", "Ga", "Ga", "N", "N", "N", "Al", "Al", "Al", "N", "N", "N", "Nb", "Nb", "Nb", "N", "N", "N", "Nb", "Nb", "Nb", "N", "N", "N", "Nb", "Nb", "Nb", "N", "N", "N", "Nb", "Nb", "Nb", "N", "N", "N"], "cartesian_positions_angstrom": [[-1.369, 2.6, -14.166], [-3.195, 0.21, -14.236], [-0.186, -0.158, -14.108], [-1.661, -0.957, -13.104], [-3.128, 1.912, -13.113], [-4.65, -0.956, -13.094], [-3.15, -1.816, -11.957], [-4.625, -2.67, -10.511], [-3.143, -0.109, -10.514], [-1.666, 2.781, -10.511], [-1.483, -0.857, -9.842], [-3.144, 1.711, -9.848], [-0.091, 1.87, -9.848], [-3.146, 1.798, -7.876], [-0.015, 1.825, -7.876], [-1.554, -0.897, -7.872], [-1.58, 2.729, -7.319], [-4.709, -2.719, -7.316], [-3.145, -0.008, -7.318], [-3.144, -0.006, -5.418], [0.007, 0.004, -5.416], [-1.578, 2.727, -5.419], [-4.72, -0.905, -4.764], [-1.569, 4.541, -4.765], [-3.144, 1.812, -4.765], [-4.718, -0.908, -2.798], [-1.573, 4.54, -2.798], [-3.145, 1.816, -2.798], [-3.145, 0.0, -2.226], [0.0, 0.0, -2.226], [-1.573, 2.724, -2.226], [-3.145, 0.0, -0.334], [0.0, 0.0, -0.334], [-1.573, 2.724, -0.334], [-4.718, -0.908, 0.334], [-1.573, 4.54, 0.334], [-3.145, 1.816, 0.334], [-4.718, -0.908, 2.3], [-1.573, 4.54, 2.3], [-3.145, 1.816, 2.3], [-3.145, 0.0, 2.872], [0.0, 0.0, 2.872], [-1.573, 2.724, 2.872], [-3.143, -0.005, 4.77], [0.0, -0.004, 4.768], [-1.572, 2.719, 4.768], [-4.717, -0.913, 5.428], [-1.57, 4.533, 5.429], [-3.145, 1.812, 5.425], [-1.569, -0.918, 7.394], [-3.144, 1.809, 7.391], [-4.716, -0.914, 7.391], [-1.575, 2.712, 7.97], [0.002, 5.439, 7.964], [-3.137, -0.003, 7.958], [-1.542, 2.701, 9.859], [-3.139, -0.034, 9.845], [-0.018, 5.458, 9.856], [0.09, 1.825, 10.819], [-1.502, -0.999, 10.977], [-3.186, 1.812, 11.086], [-0.081, 3.478, 12.24], [-1.517, 0.87, 12.215], [-3.13, -1.709, 12.196], [-3.164, 0.128, 13.451], [-4.635, 2.658, 13.338], [-1.725, 2.64, 13.475], [-0.013, 1.713, 14.751], [-1.581, 4.593, 14.618], [-3.196, 1.693, 14.858], [-2.966, -1.958, 15.95], [-0.226, 3.567, 15.981], [-1.541, 0.764, 16.166], [-1.531, 2.584, 17.404], [-3.262, -0.139, 17.108], [0.145, 5.328, 17.31], [0.202, 1.711, 18.591], [-1.654, -0.943, 18.441], [-3.063, 1.563, 18.547], [-3.062, 3.448, 19.762], [-0.011, 3.533, 19.751], [-1.398, 0.728, 19.804]]}}, {"contact_face": "(111)", "contact_strains_percent": [0.9, 0.9], "area_angstrom2": 25.7, "formula": "Al12Ga12N42Nb16", "electron_barrier_eV": 1.87, "hole_barrier_eV": 2.31, "interface_energy_J_per_m2": 0.42, "rough_electron_barrier_at_the_opposite_face_eV": 3.15, "k_mesh": [6, 6, 1], "largest_force_eV_per_angstrom": 0.171, "relaxation_settled": true, "thickest_mixed_layer_angstrom": 0.0, "contact_atoms": 31, "contact_atoms_over_3.6_angstrom_from_the_semiconductors": 18, "structure_from_the_learned_potential": {"lattice_angstrom": [[0.0, 5.448, 0.0], [-4.718, -2.724, 0.0], [-0.025, -0.047, 35.454]], "species": ["Nb", "Nb", "Nb", "N", "N", "N", "Nb", "N", "N", "N", "Ga", "Ga", "Ga", "N", "N", "N", "Al", "Al", "Al", "N", "N", "N", "Ga", "Ga", "Ga", "N", "N", "N", "Al", "Al", "Al", "N", "N", "N", "Ga", "Ga", "Ga", "N", "N", "N", "Al", "Al", "Al", "N", "N", "N", "Ga", "Ga", "Ga", "N", "N", "N", "Al", "Al", "Al", "N", "N", "N", "Nb", "Nb", "Nb", "N", "N", "N", "Nb", "Nb", "Nb", "N", "N", "N", "Nb", "Nb", "Nb", "N", "N", "N", "Nb", "Nb", "Nb", "N", "N", "N"], "cartesian_positions_angstrom": [[-4.543, -2.652, -14.291], [-1.546, 2.553, -14.349], [-3.241, 0.112, -14.416], [-0.052, 3.666, -13.255], [-1.554, 0.834, -13.24], [-3.065, -1.761, -13.258], [-1.538, -0.908, -12.098], [-3.021, -0.076, -10.579], [-1.575, 2.87, -10.582], [-0.131, -0.076, -10.58], [0.0, 1.817, -10.07], [-3.144, 1.811, -10.07], [-1.585, 4.536, -9.552], [-0.002, 1.813, -7.973], [-3.147, 1.816, -7.973], [-1.573, 4.539, -7.71], [-4.674, 2.749, -7.322], [-1.573, 2.669, -7.323], [-3.193, 0.026, -7.323], [-3.163, 0.01, -5.425], [0.016, 0.01, -5.424], [-1.574, 2.704, -5.425], [-4.719, -0.908, -4.751], [-1.573, 4.54, -4.788], [-3.146, 1.816, -4.751], [-4.718, -0.908, -2.798], [-1.573, 4.54, -2.798], [-3.145, 1.816, -2.798], [-3.145, 0.0, -2.226], [0.0, 0.0, -2.226], [-1.573, 2.724, -2.226], [-3.145, 0.0, -0.334], [0.0, 0.0, -0.334], [-1.573, 2.724, -0.334], [-4.718, -0.908, 0.334], [-1.573, 4.54, 0.334], [-3.145, 1.816, 0.334], [-4.718, -0.908, 2.3], [-1.573, 4.54, 2.3], [-3.145, 1.816, 2.3], [-3.145, 0.0, 2.872], [0.0, 0.0, 2.872], [-1.573, 2.724, 2.872], [-3.147, 0.0, 4.773], [-0.001, 0.001, 4.773], [-1.575, 2.725, 4.773], [-4.72, -0.907, 5.423], [-1.574, 4.541, 5.423], [-3.147, 1.817, 5.423], [-3.148, 1.816, 7.398], [0.0, 1.819, 7.398], [-1.572, -0.908, 7.398], [-0.002, 0.008, 7.948], [-3.14, -0.002, 7.949], [-1.579, 2.722, 7.947], [-4.716, 2.715, 9.852], [-1.569, 2.731, 9.851], [-3.153, -0.001, 9.854], [-4.717, 0.907, 10.772], [-3.147, -1.82, 10.998], [-1.57, 0.913, 11.033], [-1.517, 4.443, 12.196], [-4.66, -0.801, 12.2], [-3.266, 1.809, 12.201], [-3.019, 0.052, 13.391], [-0.109, 0.087, 13.375], [-1.594, 2.596, 13.372], [0.002, 3.635, 14.721], [-3.153, -1.814, 14.569], [-1.576, 0.914, 14.854], [-3.147, 2.0, 16.03], [-1.695, -1.001, 16.006], [0.125, 1.726, 16.028], [-1.457, 2.653, 17.301], [-0.127, -0.081, 17.309], [-3.144, 0.132, 17.151], [0.087, 3.54, 18.606], [-3.136, -1.749, 18.363], [-1.706, 0.816, 18.612], [-3.158, 1.938, 19.734], [-1.559, -0.99, 19.768], [-0.008, 1.694, 19.742]]}, "structure_relaxed_in_r2scan": {"lattice_angstrom": [[0.0, 5.448, 0.0], [-4.718, -2.724, 0.0], [0.008, -0.022, 35.409]], "species": ["Nb", "Nb", "Nb", "N", "N", "N", "Nb", "N", "N", "N", "Ga", "Ga", "Ga", "N", "N", "N", "Al", "Al", "Al", "N", "N", "N", "Ga", "Ga", "Ga", "N", "N", "N", "Al", "Al", "Al", "N", "N", "N", "Ga", "Ga", "Ga", "N", "N", "N", "Al", "Al", "Al", "N", "N", "N", "Ga", "Ga", "Ga", "N", "N", "N", "Al", "Al", "Al", "N", "N", "N", "Nb", "Nb", "Nb", "N", "N", "N", "Nb", "Nb", "Nb", "N", "N", "N", "Nb", "Nb", "Nb", "N", "N", "N", "Nb", "Nb", "Nb", "N", "N", "N"], "cartesian_positions_angstrom": [[-4.48, -2.653, -14.261], [-1.538, 2.49, -14.265], [-3.334, 0.116, -14.338], [-0.042, 3.648, -13.194], [-1.56, 0.823, -13.227], [-3.061, -1.776, -13.219], [-1.541, -0.922, -12.089], [-3.021, -0.074, -10.56], [-1.572, 2.874, -10.563], [-0.128, -0.077, -10.564], [0.001, 1.816, -10.062], [-3.143, 1.813, -10.061], [-1.584, 4.544, -9.543], [-0.003, 1.817, -7.96], [-3.15, 1.815, -7.96], [-1.572, 4.54, -7.704], [-4.675, 2.751, -7.322], [-1.576, 2.672, -7.325], [-3.191, 0.024, -7.324], [-3.163, 0.009, -5.423], [0.017, 0.012, -5.421], [-1.576, 2.703, -5.423], [-4.72, -0.906, -4.754], [-1.572, 4.539, -4.792], [-3.147, 1.815, -4.754], [-4.718, -0.908, -2.798], [-1.573, 4.54, -2.798], [-3.145, 1.816, -2.798], [-3.145, 0.0, -2.226], [0.0, 0.0, -2.226], [-1.573, 2.724, -2.226], [-3.145, 0.0, -0.334], [0.0, 0.0, -0.334], [-1.573, 2.724, -0.334], [-4.718, -0.908, 0.334], [-1.573, 4.54, 0.334], [-3.145, 1.816, 0.334], [-4.718, -0.908, 2.3], [-1.573, 4.54, 2.3], [-3.145, 1.816, 2.3], [-3.145, 0.0, 2.872], [0.0, 0.0, 2.872], [-1.573, 2.724, 2.872], [-3.147, -0.001, 4.768], [0.001, 0.0, 4.768], [-1.573, 2.725, 4.768], [-4.72, -0.908, 5.43], [-1.573, 4.541, 5.428], [-3.145, 1.816, 5.428], [-3.147, 1.818, 7.394], [0.001, 1.817, 7.398], [-1.574, -0.909, 7.394], [-0.002, 0.001, 7.96], [-3.142, 0.003, 7.96], [-1.575, 2.721, 7.96], [-4.694, 2.703, 9.854], [-1.57, 2.754, 9.854], [-3.176, -0.005, 9.851], [-4.743, 0.902, 10.88], [-3.161, -1.787, 10.94], [-1.56, 0.905, 11.059], [-1.58, 4.433, 12.193], [-4.613, -0.829, 12.225], [-3.225, 1.849, 12.188], [-2.973, 0.097, 13.43], [-0.116, 0.052, 13.355], [-1.557, 2.582, 13.385], [0.03, 3.638, 14.746], [-3.145, -1.81, 14.592], [-1.524, 0.923, 14.865], [-3.124, 2.014, 16.046], [-1.644, -1.002, 16.017], [0.132, 1.761, 16.035], [-1.416, 2.668, 17.305], [-0.029, -0.083, 17.3], [-3.172, 0.107, 17.172], [0.066, 3.579, 18.639], [-3.039, -1.769, 18.351], [-1.607, 0.754, 18.436], [-3.057, 1.858, 19.718], [-1.526, -0.946, 19.746], [0.018, 1.702, 19.719]]}}], "notes_on_the_results": {"notes": ["at this strain the contact's ideal crystal is unstable, and distorts in the cell as it does in the bulk; the interface energy is rough, since a thin film needn't distort just as that bulk does, and each 0.03 eV an atom between them is worth about 0.3 J/m², or 29% of a typical 1 J/m²", "the search could add or remove atoms at the chemical potentials given, as if from a reservoir, and the interface energy includes what that gained; had the two crystals been their only source, with pure elements left over or the alloy's proportions shifted, the same cells would give 0.76 J/m², or less if those elements reacted in turn"]}, "run_times": ["structure search with the learned potential PET-MAD, 3 runs (82 to 204 atoms): 407 to 969 s each on 16 vCPUs (AMD EPYC, Intel Xeon).", "r²SCAN relaxation in our DFT code, 2 runs (82 atoms): 363 to 771 s each on 16 vCPUs (Intel Xeon).", "r²SCAN single point in our DFT code (82 atoms): 202 s on 16 vCPUs (Intel Xeon).", "r²SCAN single point in our DFT code (82 atoms): 96 s on 16 vCPUs (Intel Xeon).", "r²SCAN single points of the bulk references in our DFT code (2 atoms): 8 s on 16 vCPUs (Intel Xeon).", "relaxation of the strained bulk contact with the learned potential PET-MAD, 2 runs (2 atoms): 13 to 14 s each on 4 vCPUs (AMD EPYC).", "relaxations of a shaken bulk supercell with the learned potential PET-MAD, 2 runs (24 atoms): 30 to 31 s each on 16 vCPUs (AMD EPYC).", "r²SCAN relaxation of a bulk supercell of the contact in our DFT code, 2 runs (24 atoms): 68 to 69 s each on 16 vCPUs (Intel Xeon).", "r²SCAN single point of a bulk supercell of the contact in our DFT code, 4 runs (24 atoms): 16 to 125 s each on 16 vCPUs (Intel Xeon)."]}